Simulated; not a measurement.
{"material": "amorphous Ga₀.₇La₀.₃O₁.₂₉N₀.₁₄ on GaN", "family": "amorphous insulators on GaN and silicon carbide", "design": {"channel": "GaN", "host": "Ga", "guest": "La", "share": 0.3, "nitrogen": 0.1}, "what": "one periodic stack of amorphous Ga₀.₇La₀.₃O₁.₂₉N₀.₁₄ and GaN(0001), with two interfaces", "formula": "Ga155La15H18N128O72", "method": "Quenched from the melt with the learned potential PET-MAD, and partly relaxed in r²SCAN with the channel's inner planes held. The barriers use this stack's line-up, HSE06 edges for the channel, and dielectric-dependent PBE0 edges for the vibrating glass. The channel is two mirrored halves, whose backs are capped with hydrogen and face each other across a gap.", "check_against_measurements": {"summary": "Barriers for holes were compared with 18 photoemission values from three groups, mostly of simple oxides on GaN. A change of insulator within one group's values was 0.63 eV off, against 1.03 eV for predicting no change, but among the metal oxides alone it was hardly better than predicting no change. Barriers for electrons failed the same check (1.6 eV off, no better than no change), and oxynitrides, the interface's own dipole and the other properties are unchecked.", "properties": {"barrier for holes": {"bar": "missed, with an error in a change of 0.63 eV, where 0.5 was allowed and predicting no change gives 1.03", "least_change_taken_as_resolved": "0.65 eV"}}, "failed": {"barrier for electrons": "an error in a change of 1.63 eV, against a bar of 0.50 and 1.60 for predicting no change"}}, "known_limit": "Against 12 measured cases on GaN and SiC, ten of this method's conduction edges were within about 0.8 eV, as often high as low. MgO's was about 3 eV too low, and that of an oxide of Al and Ti 1.5 eV too high. So a change in the barrier for electrons between insulators was no better than predicting none.", "caveats": ["By our own rule, a cell is partly crystallised if its cations' strongest Bragg peak is over half a perfect crystal's. Glassy ones have 0.15 to 0.4 of it, and some lie between.", "The hybrid's gaps of these glasses can miss those of real films by about 2 eV either way. Silica's is 9.9 eV against a measured 8.9 (Afanas'ev and Stesmans, 2000), and MgO's barriers on GaN are 2.3 eV for holes and 0.1 for electrons, against a measured 1.2 and 2.8 (Supardan and colleagues, 2019)."], "against_photoemission": "This very pair wasn't compared. In the check's Ga₂O₃ on GaN, the insulator's conduction edge over the channel's valence edge is 0.38 eV below one group's measured value, and the barrier for holes is within 0.1 eV of one group's measured value. Nitrogen moves the valence edge, and this design may miss by another amount.", "quench_ps": 13.8, "partly_crystallised": false, "strongest_bragg_peak_of_the_cations": 0.204, "barriers_ev": {"electrons": 0.897, "holes": 0.606}, "r2scan_gap_at_one_k_point_ev": 1.631, "largest_force_left_ev_angstrom": 0.084, "structure_from_learned_potential": {"lattice_angstrom": [[9.567, 5.524, 0.0], [-9.567, 5.524, 0.0], [0.0, 0.0, 48.048]], "sites_fractional": [["Ga", 0.9988, 0.4996, 0.5816], ["Ga", 0.1636, 0.831, 0.5824], ["Ga", 0.9968, 0.9971, 0.5805], ["Ga", 0.1633, 0.3325, 0.5818], ["Ga", 0.3289, 0.6651, 0.5859], ["Ga", 0.33, 0.163, 0.5821], ["Ga", 0.496, 0.4998, 0.5827], ["Ga", 0.6656, 0.8328, 0.5834], ["Ga", 0.4946, 0.999, 0.5866], ["Ga", 0.6634, 0.3315, 0.5825], ["Ga", 0.8304, 0.6629, 0.5838], ["Ga", 0.8314, 0.1639, 0.5864], ["N", 0.1668, 0.6655, 0.5702], ["N", 0.3323, 0.9982, 0.5702], ["N", 0.1647, 0.166, 0.5698], ["N", 0.3294, 0.5011, 0.5705], ["N", 0.4961, 0.8323, 0.5727], ["N", 0.4962, 0.3317, 0.5706], ["N", 0.6643, 0.6654, 0.5704], ["N", 0.8306, 0.001, 0.5703], ["N", 0.663, 0.1618, 0.5719], ["N", 0.8305, 0.4988, 0.5697], ["N", 0.9965, 0.8296, 0.5698], ["N", 0.9954, 0.3292, 0.5705], ["Ga", 0.1675, 0.6665, 0.5297], ["Ga", 0.3341, 0.9996, 0.5297], ["Ga", 0.1668, 0.1668, 0.5291], ["Ga", 0.333, 0.501, 0.5297], ["Ga", 0.499, 0.8333, 0.5308], ["Ga", 0.4998, 0.3333, 0.5296], ["Ga", 0.6668, 0.6669, 0.5298], ["Ga", 0.8325, 0.0008, 0.5297], ["Ga", 0.6662, 0.1651, 0.5307], ["Ga", 0.8329, 0.5002, 0.5294], ["Ga", 0.9995, 0.8322, 0.5293], ["Ga", 0.9986, 0.3319, 0.5297], ["N", 0.0, 0.5, 0.5166], ["N", 0.1667, 0.8333, 0.5166], ["N", 0.0, 0.0, 0.5166], ["N", 0.1667, 0.3333, 0.5166], ["N", 0.3333, 0.6667, 0.5166], ["N", 0.3333, 0.1667, 0.5166], ["N", 0.5, 0.5, 0.5166], ["N", 0.6667, 0.8333, 0.5166], ["N", 0.5, 0.0, 0.5166], ["N", 0.6667, 0.3333, 0.5166], ["N", 0.8333, 0.6667, 0.5166], ["N", 0.8333, 0.1667, 0.5166], ["Ga", 0.0, 0.5, 0.4758], ["Ga", 0.1667, 0.8333, 0.4758], ["Ga", 0.0, 0.0, 0.4758], ["Ga", 0.1667, 0.3333, 0.4758], ["Ga", 0.3333, 0.6667, 0.4758], ["Ga", 0.3333, 0.1667, 0.4758], ["Ga", 0.5, 0.5, 0.4758], ["Ga", 0.6667, 0.8333, 0.4758], ["Ga", 0.5, 0.0, 0.4758], ["Ga", 0.6667, 0.3333, 0.4758], ["Ga", 0.8333, 0.6667, 0.4758], ["Ga", 0.8333, 0.1667, 0.4758], ["N", 0.1667, 0.6667, 0.4625], ["N", 0.3333, 1.0, 0.4625], ["N", 0.1667, 0.1667, 0.4625], ["N", 0.3333, 0.5, 0.4625], ["N", 0.5, 0.8333, 0.4625], ["N", 0.5, 0.3333, 0.4625], ["N", 0.6667, 0.6667, 0.4625], ["N", 0.8333, 1.0, 0.4625], ["N", 0.6667, 0.1667, 0.4625], ["N", 0.8333, 0.5, 0.4625], ["N", 0.0, 0.8333, 0.4625], ["N", 1.0, 0.3333, 0.4625], ["Ga", 0.1667, 0.6667, 0.4218], ["Ga", 0.3333, 1.0, 0.4218], ["Ga", 0.1667, 0.1667, 0.4218], ["Ga", 0.3333, 0.5, 0.4218], ["Ga", 0.5, 0.8333, 0.4218], ["Ga", 0.5, 0.3333, 0.4218], ["Ga", 0.6667, 0.6667, 0.4218], ["Ga", 0.8333, 1.0, 0.4218], ["Ga", 0.6667, 0.1667, 0.4218], ["Ga", 0.8333, 0.5, 0.4218], ["Ga", 0.0, 0.8333, 0.4218], ["Ga", 1.0, 0.3333, 0.4218], ["N", 0.0, 0.5, 0.4085], ["N", 0.1667, 0.8333, 0.4085], ["N", 0.0, 0.0, 0.4085], ["N", 0.1667, 0.3333, 0.4085], ["N", 0.3333, 0.6667, 0.4085], ["N", 0.3333, 0.1667, 0.4085], ["N", 0.5, 0.5, 0.4085], ["N", 0.6667, 0.8333, 0.4085], ["N", 0.5, 0.0, 0.4085], ["N", 0.6667, 0.3333, 0.4085], ["N", 0.8333, 0.6667, 0.4085], ["N", 0.8333, 0.1667, 0.4085], ["Ga", 0.0, 0.5, 0.3677], ["Ga", 0.1667, 0.8333, 0.3677], ["Ga", 0.0, 0.0, 0.3677], ["Ga", 0.1667, 0.3333, 0.3677], ["Ga", 0.3333, 0.6667, 0.3677], ["Ga", 0.3333, 0.1667, 0.3677], ["Ga", 0.5, 0.5, 0.3677], ["Ga", 0.6667, 0.8333, 0.3677], ["Ga", 0.5, 0.0, 0.3677], ["Ga", 0.6667, 0.3333, 0.3677], ["Ga", 0.8333, 0.6667, 0.3677], ["Ga", 0.8333, 0.1667, 0.3677], ["N", 0.1667, 0.6667, 0.3544], ["N", 0.3333, 1.0, 0.3544], ["N", 0.1667, 0.1667, 0.3544], ["N", 0.3333, 0.5, 0.3544], ["N", 0.5, 0.8333, 0.3544], ["N", 0.5, 0.3333, 0.3544], ["N", 0.6667, 0.6667, 0.3544], ["N", 0.8333, 1.0, 0.3544], ["N", 0.6667, 0.1667, 0.3544], ["N", 0.8333, 0.5, 0.3544], ["N", 0.0, 0.8333, 0.3544], ["N", 1.0, 0.3333, 0.3544], ["H", 0.3333, 1.0, 0.3332], ["H", 0.1667, 0.1667, 0.3332], ["H", 0.3333, 0.5, 0.3332], ["H", 0.5, 0.8333, 0.3332], ["H", 0.6667, 0.6667, 0.3332], ["H", 0.6667, 0.1667, 0.3332], ["H", 0.8333, 0.5, 0.3332], ["H", 0.0, 0.8333, 0.3332], ["H", 1.0, 0.3333, 0.3332], ["Ga", 0.0039, 0.4998, 0.0014], ["Ga", 0.1676, 0.8294, 0.9996], ["Ga", 0.0006, 0.9999, 0.9983], ["Ga", 0.1689, 0.3291, 0.9965], ["Ga", 0.3352, 0.6655, 0.9977], ["Ga", 0.3343, 0.165, 0.0029], ["Ga", 0.4975, 0.4971, 0.9984], ["Ga", 0.6688, 0.8356, 0.0011], ["Ga", 0.4991, 0.9985, 0.0018], ["Ga", 0.665, 0.3328, 0.0029], ["Ga", 0.8323, 0.6644, 0.0022], ["Ga", 0.8329, 0.169, 0.9975], ["N", 0.1706, 0.6656, 0.0134], ["N", 0.3312, 0.9962, 0.0141], ["N", 0.1667, 0.1657, 0.0132], ["N", 0.3314, 0.4972, 0.0116], ["N", 0.4993, 0.8313, 0.0132], ["N", 0.4996, 0.3349, 0.0142], ["N", 0.6642, 0.6643, 0.0134], ["N", 0.8357, 0.0045, 0.0123], ["N", 0.6678, 0.1657, 0.0138], ["N", 0.8346, 0.4987, 0.014], ["N", 0.0005, 0.8322, 0.0133], ["N", 0.0028, 0.33, 0.0121], ["Ga", 0.168, 0.667, 0.0539], ["Ga", 0.3326, 0.999, 0.0546], ["Ga", 0.1658, 0.167, 0.0538], ["Ga", 0.3325, 0.4993, 0.0529], ["Ga", 0.4993, 0.8322, 0.054], ["Ga", 0.4999, 0.3344, 0.0546], ["Ga", 0.6657, 0.6659, 0.0541], ["Ga", 0.8344, 0.0014, 0.0534], ["Ga", 0.6677, 0.1662, 0.0543], ["Ga", 0.8341, 0.5002, 0.0547], ["Ga", 0.0008, 0.8342, 0.0539], ["Ga", 0.0008, 0.3319, 0.0532], ["N", 0.0, 0.5, 0.0674], ["N", 0.1667, 0.8333, 0.0674], ["N", 0.0, 0.0, 0.0674], ["N", 0.1667, 0.3333, 0.0674], ["N", 0.3333, 0.6667, 0.0674], ["N", 0.3333, 0.1667, 0.0674], ["N", 0.5, 0.5, 0.0674], ["N", 0.6667, 0.8333, 0.0674], ["N", 0.5, 0.0, 0.0674], ["N", 0.6667, 0.3333, 0.0674], ["N", 0.8333, 0.6667, 0.0674], ["N", 0.8333, 0.1667, 0.0674], ["Ga", 0.0, 0.5, 0.1081], ["Ga", 0.1667, 0.8333, 0.1081], ["Ga", 0.0, 0.0, 0.1081], ["Ga", 0.1667, 0.3333, 0.1081], ["Ga", 0.3333, 0.6667, 0.1081], ["Ga", 0.3333, 0.1667, 0.1081], ["Ga", 0.5, 0.5, 0.1081], ["Ga", 0.6667, 0.8333, 0.1081], ["Ga", 0.5, 0.0, 0.1081], ["Ga", 0.6667, 0.3333, 0.1081], ["Ga", 0.8333, 0.6667, 0.1081], ["Ga", 0.8333, 0.1667, 0.1081], ["N", 0.1667, 0.6667, 0.1214], ["N", 0.3333, 1.0, 0.1214], ["N", 0.1667, 0.1667, 0.1214], ["N", 0.3333, 0.5, 0.1214], ["N", 0.5, 0.8333, 0.1214], ["N", 0.5, 0.3333, 0.1214], ["N", 0.6667, 0.6667, 0.1214], ["N", 0.8333, 1.0, 0.1214], ["N", 0.6667, 0.1667, 0.1214], ["N", 0.8333, 0.5, 0.1214], ["N", 0.0, 0.8333, 0.1214], ["N", 1.0, 0.3333, 0.1214], ["Ga", 0.1667, 0.6667, 0.1622], ["Ga", 0.3333, 1.0, 0.1622], ["Ga", 0.1667, 0.1667, 0.1622], ["Ga", 0.3333, 0.5, 0.1622], ["Ga", 0.5, 0.8333, 0.1622], ["Ga", 0.5, 0.3333, 0.1622], ["Ga", 0.6667, 0.6667, 0.1622], ["Ga", 0.8333, 1.0, 0.1622], ["Ga", 0.6667, 0.1667, 0.1622], ["Ga", 0.8333, 0.5, 0.1622], ["Ga", 0.0, 0.8333, 0.1622], ["Ga", 1.0, 0.3333, 0.1622], ["N", 0.0, 0.5, 0.1755], ["N", 0.1667, 0.8333, 0.1755], ["N", 0.0, 0.0, 0.1755], ["N", 0.1667, 0.3333, 0.1755], ["N", 0.3333, 0.6667, 0.1755], ["N", 0.3333, 0.1667, 0.1755], ["N", 0.5, 0.5, 0.1755], ["N", 0.6667, 0.8333, 0.1755], ["N", 0.5, 0.0, 0.1755], ["N", 0.6667, 0.3333, 0.1755], ["N", 0.8333, 0.6667, 0.1755], ["N", 0.8333, 0.1667, 0.1755], ["Ga", 0.0, 0.5, 0.2162], ["Ga", 0.1667, 0.8333, 0.2162], ["Ga", 0.0, 0.0, 0.2162], ["Ga", 0.1667, 0.3333, 0.2162], ["Ga", 0.3333, 0.6667, 0.2162], ["Ga", 0.3333, 0.1667, 0.2162], ["Ga", 0.5, 0.5, 0.2162], ["Ga", 0.6667, 0.8333, 0.2162], ["Ga", 0.5, 0.0, 0.2162], ["Ga", 0.6667, 0.3333, 0.2162], ["Ga", 0.8333, 0.6667, 0.2162], ["Ga", 0.8333, 0.1667, 0.2162], ["N", 0.1667, 0.6667, 0.2295], ["N", 0.3333, 1.0, 0.2295], ["N", 0.1667, 0.1667, 0.2295], ["N", 0.3333, 0.5, 0.2295], ["N", 0.5, 0.8333, 0.2295], ["N", 0.5, 0.3333, 0.2295], ["N", 0.6667, 0.6667, 0.2295], ["N", 0.8333, 1.0, 0.2295], ["N", 0.6667, 0.1667, 0.2295], ["N", 0.8333, 0.5, 0.2295], ["N", 0.0, 0.8333, 0.2295], ["N", 1.0, 0.3333, 0.2295], ["H", 0.3333, 1.0, 0.2508], ["H", 0.1667, 0.1667, 0.2508], ["H", 0.3333, 0.5, 0.2508], ["H", 0.5, 0.8333, 0.2508], ["H", 0.6667, 0.6667, 0.2508], ["H", 0.6667, 0.1667, 0.2508], ["H", 0.8333, 0.5, 0.2508], ["H", 0.0, 0.8333, 0.2508], ["H", 1.0, 0.3333, 0.2508], ["La", 0.3704, 0.4721, 0.9138], ["La", 0.4597, 0.7783, 0.8482], ["O", 0.3617, 0.9157, 0.8593], ["O", 0.295, 0.1301, 0.6208], ["O", 0.6106, 0.9658, 0.7465], ["O", 0.8458, 0.3658, 0.7306], ["Ga", 0.0051, 0.5971, 0.8032], ["O", 0.3167, 0.7416, 0.6903], ["O", 0.6353, 0.9457, 0.8866], ["O", 0.6708, 0.8312, 0.9627], ["Ga", 0.8107, 0.9649, 0.8154], ["N", 0.832, 0.4257, 0.9119], ["O", 0.8542, 0.0881, 0.7854], ["O", 0.8262, 0.6726, 0.6224], ["O", 0.1161, 0.0887, 0.7754], ["O", 0.8277, 0.6732, 0.9626], ["O", 0.6909, 0.8518, 0.6218], ["La", 0.6665, 0.1298, 0.7831], ["O", 0.6578, 0.325, 0.9639], ["Ga", 0.2984, 0.2878, 0.6906], ["O", 0.1669, 0.7326, 0.8209], ["O", 0.3686, 0.6268, 0.8093], ["O", 0.1765, 0.3239, 0.6213], ["La", 0.9422, 0.2341, 0.6867], ["Ga", 0.193, 0.1422, 0.9464], ["O", 0.7332, 0.8013, 0.7287], ["N", 0.626, 0.4737, 0.8225], ["Ga", 0.7302, 0.7235, 0.6955], ["O", 0.5899, 0.6778, 0.6707], ["Ga", 0.9079, 0.6016, 0.8944], ["O", 0.0292, 0.6738, 0.704], ["Ga", 0.5033, 0.1661, 0.9492], ["O", 0.1154, 0.1451, 0.6718], ["O", 0.5262, 0.1593, 0.912], ["Ga", 0.8667, 0.4932, 0.704], ["La", 0.1065, 0.6611, 0.6546], ["O", 0.0492, 0.6006, 0.765], ["O", 0.6859, 0.0148, 0.8312], ["O", 0.7462, 0.5633, 0.6996], ["O", 0.1809, 0.3042, 0.9576], ["Ga", 0.3073, 0.9875, 0.6397], ["O", 0.7047, 0.7915, 0.7981], ["La", 0.1592, 0.6246, 0.9287], ["O", 0.6749, 0.3423, 0.6208], ["O", 0.1472, 0.8036, 0.9613], ["O", 0.1368, 0.411, 0.9053], ["Ga", 0.1519, 0.155, 0.634], ["O", 0.3685, 0.5651, 0.7356], ["Ga", 0.3261, 0.4889, 0.6374], ["Ga", 0.721, 0.8289, 0.8873], ["Ga", 0.0024, 0.1574, 0.7628], ["O", 0.0782, 0.6306, 0.8782], ["O", 0.8837, 0.847, 0.6716], ["Ga", 0.8271, 0.3626, 0.9482], ["O", 0.8267, 0.1948, 0.9581], ["O", 0.1233, 0.9232, 0.8642], ["Ga", 0.6692, 0.6724, 0.9499], ["N", 0.2381, 0.9182, 0.7445], ["Ga", 0.7544, 0.4194, 0.8381], ["O", 0.8942, 0.2148, 0.8765], ["Ga", 0.6547, 0.3327, 0.8961], ["Ga", 0.7171, 0.1097, 0.8644], ["Ga", 0.2279, 0.8394, 0.7095], ["Ga", 0.0668, 0.9578, 0.6845], ["La", 0.0608, 0.4085, 0.8569], ["O", 0.9947, 0.4913, 0.9632], ["O", 0.7266, 0.016, 0.6865], ["Ga", 0.0522, 0.9573, 0.8949], ["O", 0.7823, 0.5561, 0.8662], ["La", 0.9724, 0.1844, 0.9214], ["O", 0.5105, 0.5109, 0.9596], ["Ga", 0.1991, 0.0666, 0.7405], ["Ga", 0.7409, 0.6462, 0.8025], ["Ga", 0.2838, 0.569, 0.7035], ["La", 0.3586, 0.129, 0.8711], ["Ga", 0.0264, 0.4486, 0.746], ["O", 0.864, 0.4043, 0.6702], ["N", 0.0175, 0.9979, 0.9589], ["O", 0.3545, 0.1739, 0.9639], ["O", 0.1693, 0.8263, 0.6205], ["La", 0.5067, 0.7471, 0.7701], ["O", 0.3877, 0.4069, 0.7846], ["O", 0.4664, 0.988, 0.626], ["O", 0.4789, 0.4975, 0.6209], ["N", 0.1947, 0.1385, 0.9069], ["La", 0.9249, 0.7304, 0.7479], ["O", 0.9187, 0.1288, 0.7284], ["Ga", 0.8405, 0.8367, 0.6345], ["O", 0.8905, 0.9611, 0.898], ["O", 0.6522, 0.2434, 0.8603], ["La", 0.5243, 0.8647, 0.932], ["O", 0.1068, 0.3532, 0.7629], ["O", 0.6247, 0.6894, 0.9137], ["O", 0.2909, 0.1292, 0.8246], ["O", 0.9308, 0.719, 0.7967], ["O", 0.5242, 0.3895, 0.8872], ["O", 0.6834, 0.5473, 0.7677], ["O", 0.0283, 0.9482, 0.7212], ["O", 0.3692, 0.6879, 0.9013], ["La", 0.5502, 0.8629, 0.6574], ["La", 0.2949, 0.9567, 0.7944], ["Ga", 0.2887, 0.3881, 0.7521], ["O", 0.34, 0.6733, 0.9592], ["Ga", 0.8311, 0.3429, 0.6332], ["N", 0.2115, 0.9214, 0.6743], ["O", 0.4247, 0.2899, 0.668], ["O", 0.0956, 0.4565, 0.7094], ["O", 0.1532, 0.3069, 0.8236], ["O", 0.9919, 0.4958, 0.6198], ["Ga", 0.1699, 0.7915, 0.857], ["Ga", 0.5862, 0.5308, 0.8587], ["Ga", 0.5468, 0.3842, 0.7865], ["O", 0.4716, 0.9142, 0.7947], ["O", 0.9958, 0.9988, 0.6197], ["O", 0.4925, 0.0077, 0.9633], ["O", 0.9682, 0.0021, 0.832], ["O", 0.51, 0.2075, 0.7812], ["N", 0.2653, 0.2494, 0.7274], ["N", 0.9037, 0.4223, 0.8205], ["Ga", 0.1306, 0.1304, 0.8171], ["O", 0.2849, 0.4488, 0.675], ["O", 0.3932, 0.4902, 0.856], ["La", 0.6211, 0.4697, 0.6541], ["O", 0.9885, 0.7753, 0.9126], ["Ga", 0.7419, 0.9729, 0.7237], ["Ga", 0.3328, 0.4525, 0.8189], ["Ga", 0.9987, 0.8242, 0.9505], ["O", 0.3187, 0.6457, 0.626], ["O", 0.6551, 0.7264, 0.8559], ["O", 0.8351, 0.184, 0.6254]]}, "structure_after_r2scan": {"lattice_angstrom": [[9.567, 5.524, 0.0], [-9.567, 5.524, 0.0], [0.0, 0.0, 48.048]], "sites_fractional": [["Ga", 0.0008, 0.5024, 0.5818], ["Ga", 0.1646, 0.8327, 0.583], ["Ga", 0.9973, 0.9987, 0.5811], ["Ga", 0.164, 0.334, 0.5821], ["Ga", 0.3301, 0.6669, 0.5862], ["Ga", 0.3306, 0.1642, 0.5825], ["Ga", 0.4975, 0.5013, 0.5829], ["Ga", 0.6667, 0.8346, 0.5838], ["Ga", 0.4957, 0.0006, 0.5869], ["Ga", 0.6642, 0.3334, 0.583], ["Ga", 0.8311, 0.6645, 0.5844], ["Ga", 0.8324, 0.1665, 0.5866], ["N", 0.1686, 0.6681, 0.5702], ["N", 0.3333, 0.9998, 0.5703], ["N", 0.1652, 0.1673, 0.5699], ["N", 0.3305, 0.5024, 0.5705], ["N", 0.4974, 0.834, 0.5727], ["N", 0.4968, 0.3327, 0.5707], ["N", 0.6653, 0.6673, 0.5704], ["N", 0.8316, 0.003, 0.5704], ["N", 0.6638, 0.1638, 0.5719], ["N", 0.8317, 0.5007, 0.5699], ["N", 0.9975, 0.8314, 0.5701], ["N", 0.9969, 0.3316, 0.5704], ["Ga", 0.1677, 0.6669, 0.5298], ["Ga", 0.3341, 0.9998, 0.5299], ["Ga", 0.1668, 0.1669, 0.5293], ["Ga", 0.3331, 0.5011, 0.5299], ["Ga", 0.4991, 0.8336, 0.531], ["Ga", 0.4998, 0.3334, 0.5298], ["Ga", 0.667, 0.6671, 0.53], ["Ga", 0.8325, 0.0011, 0.5299], ["Ga", 0.6662, 0.1653, 0.5308], ["Ga", 0.833, 0.5005, 0.5296], ["Ga", 0.9995, 0.8323, 0.5296], ["Ga", 0.9987, 0.3322, 0.5299], ["N", 0.0, 0.5, 0.5166], ["N", 0.1667, 0.8333, 0.5166], ["N", 0.0, 0.0, 0.5166], ["N", 0.1667, 0.3333, 0.5166], ["N", 0.3333, 0.6667, 0.5166], ["N", 0.3333, 0.1667, 0.5166], ["N", 0.5, 0.5, 0.5166], ["N", 0.6667, 0.8333, 0.5166], ["N", 0.5, 0.0, 0.5166], ["N", 0.6667, 0.3333, 0.5166], ["N", 0.8333, 0.6667, 0.5166], ["N", 0.8333, 0.1667, 0.5166], ["Ga", 0.0, 0.5, 0.4758], ["Ga", 0.1667, 0.8333, 0.4758], ["Ga", 0.0, 0.0, 0.4758], ["Ga", 0.1667, 0.3333, 0.4758], ["Ga", 0.3333, 0.6667, 0.4758], ["Ga", 0.3333, 0.1667, 0.4758], ["Ga", 0.5, 0.5, 0.4758], ["Ga", 0.6667, 0.8333, 0.4758], ["Ga", 0.5, 0.0, 0.4758], ["Ga", 0.6667, 0.3333, 0.4758], ["Ga", 0.8333, 0.6667, 0.4758], ["Ga", 0.8333, 0.1667, 0.4758], ["N", 0.1667, 0.6667, 0.4625], ["N", 0.3333, 1.0, 0.4625], ["N", 0.1667, 0.1667, 0.4625], ["N", 0.3333, 0.5, 0.4625], ["N", 0.5, 0.8333, 0.4625], ["N", 0.5, 0.3333, 0.4625], ["N", 0.6667, 0.6667, 0.4625], ["N", 0.8333, 1.0, 0.4625], ["N", 0.6667, 0.1667, 0.4625], ["N", 0.8333, 0.5, 0.4625], ["N", 0.0, 0.8333, 0.4625], ["N", 1.0, 0.3333, 0.4625], ["Ga", 0.1667, 0.6667, 0.4218], ["Ga", 0.3333, 1.0, 0.4218], ["Ga", 0.1667, 0.1667, 0.4218], ["Ga", 0.3333, 0.5, 0.4218], ["Ga", 0.5, 0.8333, 0.4218], ["Ga", 0.5, 0.3333, 0.4218], ["Ga", 0.6667, 0.6667, 0.4218], ["Ga", 0.8333, 1.0, 0.4218], ["Ga", 0.6667, 0.1667, 0.4218], ["Ga", 0.8333, 0.5, 0.4218], ["Ga", 0.0, 0.8333, 0.4218], ["Ga", 1.0, 0.3333, 0.4218], ["N", 0.0, 0.5, 0.4085], ["N", 0.1667, 0.8333, 0.4085], ["N", 0.0, 0.0, 0.4085], ["N", 0.1667, 0.3333, 0.4085], ["N", 0.3333, 0.6667, 0.4085], ["N", 0.3333, 0.1667, 0.4085], ["N", 0.5, 0.5, 0.4085], ["N", 0.6667, 0.8333, 0.4085], ["N", 0.5, 0.0, 0.4085], ["N", 0.6667, 0.3333, 0.4085], ["N", 0.8333, 0.6667, 0.4085], ["N", 0.8333, 0.1667, 0.4085], ["Ga", 0.0, 0.5, 0.3677], ["Ga", 0.1667, 0.8333, 0.3677], ["Ga", 0.0, 0.0, 0.3677], ["Ga", 0.1667, 0.3333, 0.3677], ["Ga", 0.3333, 0.6667, 0.3677], ["Ga", 0.3333, 0.1667, 0.3677], ["Ga", 0.5, 0.5, 0.3677], ["Ga", 0.6667, 0.8333, 0.3677], ["Ga", 0.5, 0.0, 0.3677], ["Ga", 0.6667, 0.3333, 0.3677], ["Ga", 0.8333, 0.6667, 0.3677], ["Ga", 0.8333, 0.1667, 0.3677], ["N", 0.1667, 0.6667, 0.3544], ["N", 0.3333, 1.0, 0.3544], ["N", 0.1667, 0.1667, 0.3544], ["N", 0.3333, 0.5, 0.3544], ["N", 0.5, 0.8333, 0.3544], ["N", 0.5, 0.3333, 0.3544], ["N", 0.6667, 0.6667, 0.3544], ["N", 0.8333, 1.0, 0.3544], ["N", 0.6667, 0.1667, 0.3544], ["N", 0.8333, 0.5, 0.3544], ["N", 0.0, 0.8333, 0.3544], ["N", 1.0, 0.3333, 0.3544], ["H", 0.3333, 1.0, 0.3332], ["H", 0.1667, 0.1667, 0.3332], ["H", 0.3333, 0.5, 0.3332], ["H", 0.5, 0.8333, 0.3332], ["H", 0.6667, 0.6667, 0.3332], ["H", 0.6667, 0.1667, 0.3332], ["H", 0.8333, 0.5, 0.3332], ["H", 0.0, 0.8333, 0.3332], ["H", 1.0, 0.3333, 0.3332], ["Ga", 0.0055, 0.501, 0.0015], ["Ga", 0.1684, 0.8303, 0.9996], ["Ga", 0.0029, 0.0013, 0.9983], ["Ga", 0.1705, 0.3301, 0.9965], ["Ga", 0.3363, 0.6671, 0.998], ["Ga", 0.3358, 0.1662, 0.0028], ["Ga", 0.499, 0.4989, 0.9983], ["Ga", 0.6701, 0.8366, 0.0012], ["Ga", 0.5006, 0.9995, 0.0016], ["Ga", 0.6665, 0.334, 0.003], ["Ga", 0.8337, 0.6659, 0.0021], ["Ga", 0.8346, 0.1707, 0.9975], ["N", 0.1715, 0.6669, 0.0136], ["N", 0.3327, 0.9973, 0.0141], ["N", 0.1687, 0.167, 0.0134], ["N", 0.333, 0.4985, 0.0117], ["N", 0.5011, 0.8331, 0.0134], ["N", 0.5011, 0.3363, 0.0142], ["N", 0.6657, 0.6655, 0.0136], ["N", 0.8375, 0.0059, 0.0123], ["N", 0.6693, 0.1669, 0.0139], ["N", 0.836, 0.5002, 0.014], ["N", 0.0017, 0.8333, 0.0135], ["N", 0.0045, 0.3312, 0.0122], ["Ga", 0.1681, 0.6672, 0.0539], ["Ga", 0.3327, 0.999, 0.0544], ["Ga", 0.1661, 0.1671, 0.0537], ["Ga", 0.3326, 0.4994, 0.0528], ["Ga", 0.4994, 0.8325, 0.0539], ["Ga", 0.5, 0.3347, 0.0545], ["Ga", 0.6658, 0.666, 0.054], ["Ga", 0.8346, 0.0018, 0.0532], ["Ga", 0.6678, 0.1662, 0.0542], ["Ga", 0.8342, 0.5005, 0.0545], ["Ga", 0.0008, 0.8342, 0.0538], ["Ga", 0.001, 0.332, 0.0531], ["N", 0.0, 0.5, 0.0674], ["N", 0.1667, 0.8333, 0.0674], ["N", 0.0, 0.0, 0.0674], ["N", 0.1667, 0.3333, 0.0674], ["N", 0.3333, 0.6667, 0.0674], ["N", 0.3333, 0.1667, 0.0674], ["N", 0.5, 0.5, 0.0674], ["N", 0.6667, 0.8333, 0.0674], ["N", 0.5, 0.0, 0.0674], ["N", 0.6667, 0.3333, 0.0674], ["N", 0.8333, 0.6667, 0.0674], ["N", 0.8333, 0.1667, 0.0674], ["Ga", 0.0, 0.5, 0.1081], ["Ga", 0.1667, 0.8333, 0.1081], ["Ga", 0.0, 0.0, 0.1081], ["Ga", 0.1667, 0.3333, 0.1081], ["Ga", 0.3333, 0.6667, 0.1081], ["Ga", 0.3333, 0.1667, 0.1081], ["Ga", 0.5, 0.5, 0.1081], ["Ga", 0.6667, 0.8333, 0.1081], ["Ga", 0.5, 0.0, 0.1081], ["Ga", 0.6667, 0.3333, 0.1081], ["Ga", 0.8333, 0.6667, 0.1081], ["Ga", 0.8333, 0.1667, 0.1081], ["N", 0.1667, 0.6667, 0.1214], ["N", 0.3333, 1.0, 0.1214], ["N", 0.1667, 0.1667, 0.1214], ["N", 0.3333, 0.5, 0.1214], ["N", 0.5, 0.8333, 0.1214], ["N", 0.5, 0.3333, 0.1214], ["N", 0.6667, 0.6667, 0.1214], ["N", 0.8333, 1.0, 0.1214], ["N", 0.6667, 0.1667, 0.1214], ["N", 0.8333, 0.5, 0.1214], ["N", 0.0, 0.8333, 0.1214], ["N", 1.0, 0.3333, 0.1214], ["Ga", 0.1667, 0.6667, 0.1622], ["Ga", 0.3333, 1.0, 0.1622], ["Ga", 0.1667, 0.1667, 0.1622], ["Ga", 0.3333, 0.5, 0.1622], ["Ga", 0.5, 0.8333, 0.1622], ["Ga", 0.5, 0.3333, 0.1622], ["Ga", 0.6667, 0.6667, 0.1622], ["Ga", 0.8333, 1.0, 0.1622], ["Ga", 0.6667, 0.1667, 0.1622], ["Ga", 0.8333, 0.5, 0.1622], ["Ga", 0.0, 0.8333, 0.1622], ["Ga", 1.0, 0.3333, 0.1622], ["N", 0.0, 0.5, 0.1755], ["N", 0.1667, 0.8333, 0.1755], ["N", 0.0, 0.0, 0.1755], ["N", 0.1667, 0.3333, 0.1755], ["N", 0.3333, 0.6667, 0.1755], ["N", 0.3333, 0.1667, 0.1755], ["N", 0.5, 0.5, 0.1755], ["N", 0.6667, 0.8333, 0.1755], ["N", 0.5, 0.0, 0.1755], ["N", 0.6667, 0.3333, 0.1755], ["N", 0.8333, 0.6667, 0.1755], ["N", 0.8333, 0.1667, 0.1755], ["Ga", 0.0, 0.5, 0.2162], ["Ga", 0.1667, 0.8333, 0.2162], ["Ga", 0.0, 0.0, 0.2162], ["Ga", 0.1667, 0.3333, 0.2162], ["Ga", 0.3333, 0.6667, 0.2162], ["Ga", 0.3333, 0.1667, 0.2162], ["Ga", 0.5, 0.5, 0.2162], ["Ga", 0.6667, 0.8333, 0.2162], ["Ga", 0.5, 0.0, 0.2162], ["Ga", 0.6667, 0.3333, 0.2162], ["Ga", 0.8333, 0.6667, 0.2162], ["Ga", 0.8333, 0.1667, 0.2162], ["N", 0.1667, 0.6667, 0.2295], ["N", 0.3333, 1.0, 0.2295], ["N", 0.1667, 0.1667, 0.2295], ["N", 0.3333, 0.5, 0.2295], ["N", 0.5, 0.8333, 0.2295], ["N", 0.5, 0.3333, 0.2295], ["N", 0.6667, 0.6667, 0.2295], ["N", 0.8333, 1.0, 0.2295], ["N", 0.6667, 0.1667, 0.2295], ["N", 0.8333, 0.5, 0.2295], ["N", 0.0, 0.8333, 0.2295], ["N", 1.0, 0.3333, 0.2295], ["H", 0.3333, 1.0, 0.2508], ["H", 0.1667, 0.1667, 0.2508], ["H", 0.3333, 0.5, 0.2508], ["H", 0.5, 0.8333, 0.2508], ["H", 0.6667, 0.6667, 0.2508], ["H", 0.6667, 0.1667, 0.2508], ["H", 0.8333, 0.5, 0.2508], ["H", 0.0, 0.8333, 0.2508], ["H", 1.0, 0.3333, 0.2508], ["La", 0.3751, 0.4764, 0.9132], ["La", 0.4769, 0.7923, 0.8438], ["O", 0.3704, 0.921, 0.8568], ["O", 0.2954, 0.1325, 0.621], ["O", 0.626, 0.9807, 0.7472], ["O", 0.8597, 0.3674, 0.7283], ["Ga", 0.0115, 0.5957, 0.8029], ["O", 0.3276, 0.7479, 0.6902], ["O", 0.6417, 0.9523, 0.8865], ["O", 0.6721, 0.8321, 0.963], ["Ga", 0.8285, 0.9751, 0.8155], ["N", 0.8323, 0.4328, 0.9125], ["O", 0.8716, 0.0979, 0.7854], ["O", 0.826, 0.676, 0.6227], ["O", 0.1282, 0.0956, 0.775], ["O", 0.8301, 0.6769, 0.9628], ["O", 0.6926, 0.8551, 0.622], ["La", 0.683, 0.14, 0.7851], ["O", 0.6608, 0.3263, 0.9642], ["Ga", 0.3067, 0.2895, 0.6903], ["O", 0.1765, 0.7274, 0.8208], ["O", 0.3873, 0.6345, 0.8057], ["O", 0.1786, 0.3268, 0.6214], ["La", 0.9473, 0.2426, 0.6867], ["Ga", 0.1973, 0.1439, 0.9461], ["O", 0.7413, 0.811, 0.729], ["N", 0.6325, 0.4799, 0.8222], ["Ga", 0.7378, 0.7301, 0.6962], ["O", 0.5976, 0.686, 0.6715], ["Ga", 0.9132, 0.6058, 0.8938], ["O", 0.0369, 0.6784, 0.7042], ["Ga", 0.5071, 0.1686, 0.9491], ["O", 0.1229, 0.1503, 0.672], ["O", 0.5297, 0.1653, 0.9119], ["Ga", 0.8726, 0.4997, 0.7038], ["La", 0.1141, 0.6659, 0.6555], ["O", 0.0498, 0.5982, 0.7644], ["O", 0.7049, 0.026, 0.8315], ["O", 0.7512, 0.5686, 0.7003], ["O", 0.1836, 0.3048, 0.958], ["Ga", 0.311, 0.9918, 0.6401], ["O", 0.7201, 0.8018, 0.7982], ["La", 0.1618, 0.627, 0.9287], ["O", 0.6779, 0.3484, 0.6212], ["O", 0.148, 0.8048, 0.9615], ["O", 0.1419, 0.4143, 0.9054], ["Ga", 0.1527, 0.1576, 0.6343], ["O", 0.3846, 0.5725, 0.7347], ["Ga", 0.3297, 0.4923, 0.637], ["Ga", 0.7267, 0.8356, 0.8869], ["Ga", 0.017, 0.1665, 0.762], ["O", 0.0843, 0.6335, 0.8782], ["O", 0.8902, 0.852, 0.672], ["Ga", 0.8301, 0.3665, 0.948], ["O", 0.8323, 0.1991, 0.9583], ["O", 0.1312, 0.9234, 0.8643], ["Ga", 0.6722, 0.6752, 0.9494], ["N", 0.2494, 0.9218, 0.7452], ["Ga", 0.7587, 0.4228, 0.8381], ["O", 0.9007, 0.2238, 0.8769], ["Ga", 0.6574, 0.339, 0.8959], ["Ga", 0.7243, 0.1171, 0.8648], ["Ga", 0.2369, 0.8454, 0.71], ["Ga", 0.074, 0.9626, 0.6849], ["La", 0.0709, 0.4121, 0.8563], ["O", 0.997, 0.4937, 0.9635], ["O", 0.7319, 0.0243, 0.6866], ["Ga", 0.0576, 0.9609, 0.8943], ["O", 0.7871, 0.5601, 0.866], ["La", 0.9778, 0.1889, 0.9214], ["O", 0.5137, 0.5145, 0.9597], ["Ga", 0.212, 0.0715, 0.7407], ["Ga", 0.7517, 0.6535, 0.8031], ["Ga", 0.3002, 0.5757, 0.7026], ["La", 0.3642, 0.1317, 0.8707], ["Ga", 0.0395, 0.4549, 0.7443], ["O", 0.8708, 0.4145, 0.6696], ["N", 0.0227, 0.0005, 0.9592], ["O", 0.3579, 0.1747, 0.964], ["O", 0.1726, 0.8304, 0.6209], ["La", 0.5277, 0.7582, 0.7682], ["O", 0.3965, 0.4059, 0.7838], ["O", 0.4695, 0.991, 0.6261], ["O", 0.4825, 0.4998, 0.621], ["N", 0.2004, 0.1411, 0.9069], ["La", 0.9338, 0.7359, 0.7489], ["O", 0.9321, 0.1372, 0.7276], ["Ga", 0.8417, 0.8401, 0.6353], ["O", 0.8961, 0.9648, 0.8982], ["O", 0.6561, 0.2476, 0.8603], ["La", 0.5269, 0.865, 0.9316], ["O", 0.1212, 0.3619, 0.7617], ["O", 0.63, 0.6952, 0.9133], ["O", 0.3026, 0.1341, 0.8242], ["O", 0.9419, 0.7226, 0.7975], ["O", 0.5268, 0.3956, 0.8865], ["O", 0.6959, 0.5579, 0.7678], ["O", 0.0398, 0.9534, 0.7217], ["O", 0.3709, 0.6888, 0.9029], ["La", 0.5546, 0.869, 0.6583], ["La", 0.3071, 0.958, 0.7955], ["Ga", 0.3034, 0.3952, 0.7513], ["O", 0.3412, 0.6774, 0.9599], ["Ga", 0.8354, 0.3502, 0.6331], ["N", 0.2187, 0.9259, 0.6748], ["O", 0.4349, 0.2883, 0.6685], ["O", 0.1112, 0.4651, 0.7079], ["O", 0.1676, 0.3155, 0.8229], ["O", 0.9977, 0.5018, 0.6199], ["Ga", 0.1782, 0.7925, 0.8565], ["Ga", 0.5922, 0.5385, 0.8581], ["Ga", 0.5592, 0.3915, 0.7859], ["O", 0.487, 0.919, 0.7964], ["O", 0.9958, 0.0023, 0.6201], ["O", 0.4971, 0.0103, 0.9632], ["O", 0.9855, 0.0151, 0.8327], ["O", 0.5275, 0.2161, 0.7816], ["N", 0.2808, 0.2544, 0.7273], ["N", 0.907, 0.4223, 0.8207], ["Ga", 0.1452, 0.1397, 0.816], ["O", 0.3012, 0.4545, 0.6746], ["O", 0.4021, 0.5062, 0.8547], ["La", 0.6241, 0.4745, 0.6549], ["O", 0.9926, 0.7784, 0.9124], ["Ga", 0.7531, 0.9843, 0.7237], ["Ga", 0.3462, 0.4614, 0.8174], ["Ga", 0.0011, 0.8267, 0.95], ["O", 0.3208, 0.6479, 0.6259], ["O", 0.6661, 0.7349, 0.8553], ["O", 0.8394, 0.1912, 0.6252]]}, "definitions": "The barrier for holes is the channel's valence edge less the insulator's, and that for electrons is the insulator's conduction edge less the channel's. By our own rule, the glass's valence edge passes over one filled level for every 20 anions, which in oxides usually puts it 0.2 to 0.7 eV under the highest, and with nitrogen can put it further. Its conduction edge passes over up to as many empty levels that are spread over fewer than ten atoms.", "run_times": ["r²SCAN and HSE06 on the channel's crystal (4 atoms): 11 s on 16 vCPUs (Intel Xeon).", "melt, quench and vibrations of the glass with PET-MAD, 6 runs (114 atoms): 2,826 to 3,160 s each on 4 vCPUs (AMD EPYC).", "r²SCAN relaxation of the glass in the DFT code, 6 runs (114 atoms): 248 to 647 s each on 16 vCPUs (AMD EPYC, Intel Xeon).", "levels of the glass in the DFT code, once with HSE06 and twice with dielectric-dependent PBE0, 6 runs (114 atoms): 462 to 918 s each on 16 vCPUs (AMD EPYC, Intel Xeon).", "melt and quench of the insulator on the channel with PET-MAD, 10 runs (298 atoms): 1,394 to 3,611 s each on 16 vCPUs (AMD EPYC).", "r²SCAN relaxation of the stack in the DFT code, 10 runs (388 atoms): 368 to 933 s each on 16 vCPUs (AMD EPYC, Intel Xeon)."]}